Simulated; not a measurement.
{"formula": "Fe3Ir2Pt", "space_group": "P4/mmm", "property": "magnetic ground state among collinear orders", "method": {"name": "r²SCAN", "program": "dft", "known_error": "On metals of V to Ni other than oxides and halides in our tests, it told rightly whether a magnet has a net moment or is an antiferromagnet in 82 of 96, made strong magnets' net moments 14% too large on average, and gave moments to 13 of 22 that have no magnetic order. Its competing phases and elements may have used any of our builds. Put on one zero, their energies agreed within 0.13 meV per atom in nine of ten, but about one magnetic run in fifty ended in another state."}, "notes": ["The moments are spins alone, and a site's is that within a sphere whose radius is about 0.4 of its atom's shortest bond.", "A label such as Fe1 counts that element's sites, in the structure's order.", "The values with spin–orbit coupling rest on a further run, with no atom moved and the spins started along c. All the others leave it out.", "Plain r²SCAN's moments in the antiferromagnetic metals that we tested were about right where the measured ones are large, but 1 to 2 μB too high where those are about 2 μB or less. Plain r²SCAN also gives moments, small or large, to many metals that have no magnetic order."], "caution": "Some of these results are doubtful; see the notes after them.", "structure": {"cell": {"a": 2.792, "c": 10.407}, "sites": [["Fe", "1a", 0, 0, 0], ["Fe", "2g", 0, 0, 0.3254], ["Ir", "2h", 0.5, 0.5, 0.1652], ["Pt", "1d", 0.5, 0.5, 0.5]], "relaxed_in": "r²SCAN", "starting_structure": "a calculated one from the Alexandria database"}, "values": {"magnetic_order": "antiferromagnetic", "kind_of_order_is_decided_in_this_method": true, "net_moment_μB_per_formula_unit": 0.0, "site_moments_μB": {"Fe1": [3.21, -3.21], "Fe2": [3.29, -3.29]}, "with_spin_orbit": {"sizes_of_spin_moments_μB": {"Fe": 3.24}}, "without_it_on_the_same_k_points": {"sizes_of_spin_moments_μB": {"Fe": 3.26}}, "list_of_orders": [{"order": "the ground state's order (spins opposed in all of the Fe1–Fe1 pairs at 2.84 Å, all of the Fe1–Fe2 pairs at 3.34 Å and all of the Fe2–Fe2 pairs at 3.57 Å)", "energy_meV_per_magnetic_atom": -171}, {"order": "spins opposed in half of the Fe1–Fe1 pairs at 2.84 Å, none of the Fe1–Fe2 pairs at 3.34 Å and none of the Fe2–Fe2 pairs at 3.57 Å", "energy_meV_per_magnetic_atom": -142}, {"order": "spins opposed in all of the Fe1–Fe1 pairs at 2.84 Å, all of the Fe1–Fe2 pairs at 3.34 Å and none of the Fe2–Fe2 pairs at 3.57 Å", "energy_meV_per_magnetic_atom": -88}, {"order": "parallel spins", "energy_meV_per_magnetic_atom": 0}]}, "ground_state": {"method": "r²SCAN", "program": "dft", "energy_above_hull_meV_per_atom": 0}, "notes_on_the_results": {"notes": ["By their coarse meshes of k-points, the list's energies can be several meV off.", "Spins are opposed in all of the Fe1–Fe1 pairs at 2.79 Å and in all of the Fe2–Fe2 pairs at 2.79 Å.", "This is the lowest state found from 15 collinear starts. The list's distances and energies, per Fe, are from rougher runs with fewer k-points, on the structure relaxed from parallel spins. With the two compared states relaxed and with the full k-points, this state lies 190 meV per Fe below parallel spins. The list leaves out further states, from −86 up."]}}